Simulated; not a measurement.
{"formula": "Cr3B7O13Cl", "space_group": "F-43c", "property": "electric field gradients and quadrupole couplings", "method": {"name": "r²SCAN+U (U = 1 eV on Cr)", "program": "dft", "known_error": "In our tests on 74 crystals, none a known magnet or with a U, 83 quadrupole couplings lay typically 10% from the measured ones, but small ones can be far off, and in four salts with nearly degenerate d orbitals Fe's Mössbauer splittings were mostly 1.6 to 3 times too large."}, "notes": ["The gradients are for atoms at rest. Vzz is the tensor's principal value of largest size. A coupling is the size of eQVzz/h, for the isotope's tabulated quadrupole moment Q (Stone, IAEA, INDC(NDS)-0833, 2021). A site's number counts its element's sites in the structure's order.", "The gradients are those of the magnetic state, whose order, uneven filling of the orbitals or slight distortion can give a site a gradient or an asymmetry that the structure's symmetry forbids. Where it makes a site's atoms differ, the largest is given. An NQR line leaves out the hyperfine field of that order, which would split it.", "The remaining notes are on the crystal's structure and ground state.", "In our tests on oxides, the gap in r²SCAN with a U missed measured ones by 0.5 eV on average, and was about as often too wide as too narrow.", "r²SCAN+U can choose the wrong magnetic order, or give one to a crystal that really has none."], "caution": "The crystal's structure or ground state is in some doubt; see the notes after the results.", "values": {"sites": {"Cr": {"Vzz_1e21_V_per_m2": -3.15, "asymmetry": 0.0, "isotope": "53Cr", "quadrupole_coupling_size_MHz": 11.4, "highest_NQR_line_MHz": 5.71}, "B1": {"Vzz_1e21_V_per_m2": -0.127, "asymmetry": 0.0, "Vzz_axis": "along ⟨100⟩", "isotope": "11B", "quadrupole_coupling_size_MHz": 0.125, "highest_NQR_line_MHz": 0.062}, "B2": {"Vzz_1e21_V_per_m2": 1.35, "asymmetry": 0.0, "Vzz_axis": "along ⟨111⟩", "isotope": "11B", "quadrupole_coupling_size_MHz": 1.32, "highest_NQR_line_MHz": 0.662}, "O1": {"Vzz_1e21_V_per_m2": 0.0}, "O2": {"Vzz_1e21_V_per_m2": -9.91, "asymmetry": 0.61, "isotope": "17O", "quadrupole_coupling_size_MHz": 6.14, "highest_NQR_line_MHz": 1.73}, "Cl": {"Vzz_1e21_V_per_m2": 0.045, "asymmetry": 0.0, "isotope": "35Cl", "quadrupole_coupling_size_MHz": 0.09, "highest_NQR_line_MHz": 0.045}}}, "structure": {"cell": {"a": 12.114}, "sites": [["Cr", "24c", 0, 0.25, 0.25], ["B", "24d", 0.25, 0, 0], ["B", "32e", 0.08, 0.08, 0.08], ["O", "8a", 0, 0, 0], ["O", "96h", 0.0189, 0.0966, 0.1797], ["Cl", "8b", 0.25, 0.25, 0.25]], "relaxed_in": "r²SCAN+U (U = 1 eV on Cr)", "starting_structure": "a measured one from the Crystallography Open Database"}, "ground_state": {"method": "r²SCAN+U", "program": "dft", "energy_above_hull_meV_per_atom": 0, "magnetic_order": "antiferromagnetic"}, "notes_on_the_results": {"notes": ["By Löwdin's projections, B1's p orbital along the axis of Vzz holds 0.58 electrons, and the two across it 0.59 each on average; B2's p orbital along the axis of Vzz holds 0.56 electrons, and the two across it 0.60 each on average. These counts move charge from anions to cations, so they compare only between sites with like neighbours, and to about 0.03 electron. In our tests an imbalance of under 0.2 electron followed the gradient poorly.", "The remaining notes are on the crystal's structure and ground state.", "The lowest calculated mixture of competing phases rests on the fitted energy of Cr, with which that metal's compounds are usually off by 0.1 eV for each of its atoms, and seldom by over 0.3. Alloys and other metal-rich compounds of Cr are left out in r²SCAN+U, and one of them might lower the mixture.", "The electrons with a U may settle in several states, and this is the lowest that a search found in this cell."]}, "run_times": {"this_property": ["r²SCAN+U single point with electric field gradients (48 atoms, 5×5×5 k-mesh, spin-polarised): 76 s on 16 vCPUs (AMD EPYC).", "r²SCAN+U single point (48 atoms, 5×5×5 k-mesh, spin-polarised): 97 s on 16 vCPUs (AMD EPYC).", "Together these used 46 vCPU-minutes."]}}